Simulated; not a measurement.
{"formula": "Na3NpO4", "space_group": "Fmmm", "property": "Bader charges", "method": {"name": "r²SCAN+U (U = 1 eV on Np), with Bader's analysis of the density", "program": "our DFT code", "known_error": "In our tests on over 100 crystals, our DFT code's and VASP's mean charges of an element differed by 0.01 e in the median, and by about 0.3 e at most, in perchlorates, where our DFT code's match a calculation with all the electrons."}, "notes": ["Sites are numbered by element in the order of the structure's list, and are given only where an element's atoms differ by 0.05 e or more.", "A Bader charge is not an oxidation state: in a salt it's usually smaller, and in an alloy it also counts how the atoms share the space.", "Our own script averages the atoms' charges, and gives any maximum of the density on a bond between two like atoms of a non-metal or metalloid to those atoms.", "The values leave out spin–orbit coupling.", "The remaining notes are on the crystal's structure and ground state.", "The ground state's moments on neptunium are the spins alone, without the orbital moments that spin–orbit coupling brings. The real moments on neptunium, and their order, may be quite different, or they may vanish.", "With spin–orbit coupling a gap in r²SCAN+U is usually too narrow, so it needn't be nearer the real one than the gap without.", "r²SCAN+U can choose the wrong magnetic order, or give one to a crystal that really has none."], "caution": "The crystal's structure or ground state is in some doubt; see the notes after the results.", "values": {"mean_charges_e": {"Na": 0.87, "Np": 2.59, "O": -1.3}, "charges_of_unlike_sites_e": {"O1": -1.38, "O2": -1.37, "O3": -1.22}, "mean_basin_volumes_Å3": {"Na": 8.1, "Np": 15.7, "O": 16.4}}, "structure": {"cell": {"a": 6.661, "b": 9.509, "c": 13.371}, "sites": [["Na", "8e", 0.25, 0.25, 0], ["Na", "8f", 0.25, 0.25, 0.25], ["Na", "8i", 0, 0, 0.117], ["Np", "8i", 0, 0, 0.3687], ["O", "8d", 0.25, 0, 0.25], ["O", "8g", 0.2776, 0, 0], ["O", "16m", 0, 0.2072, 0.3724]], "relaxed_in": "r²SCAN+U (U = 1 eV on Np)", "starting_structure": "a measured one from the Crystallography Open Database"}, "ground_state": {"method": "r²SCAN+U", "program": "our DFT code", "energy_above_hull_meV_per_atom": 0, "magnetic_order": "antiferromagnetic"}, "notes_on_the_results": {"notes": ["The remaining notes are on the crystal's structure and ground state.", "An order of the f orbitals strains the crystal by up to 0.4%, which is averaged out in the structure that is given.", "The ground state's band edges weren't searched for again with spin–orbit coupling, so its gap with that may be too wide."]}, "run_times": {"this_property": ["Our DFT code, r²SCAN+U single point with Bader charges (32 atoms, 96 k-points, spin-polarised): 78 s on 16 vCPUs (AMD EPYC)."]}}